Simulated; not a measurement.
{"title": "BCl₃(g) → BCl₂* + Cl*, at two neighbouring atoms of a step's edge (bare Si and bare Si) on otherwise H-covered Si(001)-2×1 with unrebonded SB steps", "sort": "dissociative adsorption", "process": "epitaxy on Si from the vapour, or its doping, pretreatment or contamination", "equation": "BCl₃(g) → BCl₂* + Cl*", "surface": "H-covered Si(001)-2×1 with unrebonded SB steps: a strip of the top layer, three dimers long, that repeats every eight surface spacings. The steps cross its dimer rows, and each atom of their edges keeps a dangling bond. Each dangling bond bears H, except at the reacting site. The site is two neighbouring atoms of a step's edge (Si and Si), which are bare. What it costs to uncover a site isn't counted. In the equation, * marks a group on the surface.", "molecules": ["boron trichloride"], "series": [{"series": "dissociative adsorption, as the face changes (reaction: BCl₃(g) → BCl₂* + Cl*; crystal: Si; cover of the other sites: H)", "what_changes": "the face", "here": "(001)-2×1 with unrebonded SB steps, at two neighbouring atoms of a step's edge (bare Si and bare Si)"}, {"series": "dissociative adsorption, as the reaction changes (crystal: Si; face: (001)-2×1 with unrebonded SB steps; cover of the other sites: H; at two neighbouring atoms of a step's edge (bare Si and bare Si))", "what_changes": "the reaction", "here": "BCl₃(g) → BCl₂* + Cl*"}], "method": {"slab": "The slab has 7 atomic layers, and was built at the bulk's r²SCAN+rVV10 lattice constants. Its lowest two layers are held, as is the underside's ending of H. The top's reconstruction and cover were chosen, and weren't tested against others. For this record DFT relaxed all but the 128 held atoms of the slab's 302 (Si₂₀₄H₉₈), in a periodic cell of 15.37 by 30.75 Å at 90° (4.73 nm²) that is 25 Å high.", "dft": "Plane-wave PAW DFT in our DFT code, with a cutoff of 510 eV (around which the plane waves fade out), the single k-point (0.25, 0.25), Gaussian smearing of 0.02 eV and a dipole correction. Each gas is one molecule in a box, at the same cutoff. Structures were converged on r²SCAN+rVV10's own forces, to 0.03 eV/Å unless a doubt says otherwise, by our optimiser, in which a learned potential only chooses the next point. Each energy is then a single point with a search for lower electronic states, magnetic ones included. The values in HSE06-D3(BJ), rev-vdW-DF2 and RPBE are such single points on r²SCAN+rVV10's structures, and not those methods' own minima or saddles. RPBE has no dispersion term, so can put a state that dispersion binds, as it does a large adsorbed molecule, far too high.", "search": "Paths were searched with the potential PET-MAD (PET-MAD-S 1.6, learned from r²SCAN without spin), with D3(BJ) added. From 2 choices of reacting atoms it relaxed 96 poses with the bonds half made, tried to climb from 2 of them to saddles, and drove the bonds from 10 other starts, and found 10 paths, repeats included. DFT puts this surface lowest with parallel spins on its two bare atoms, but the potential knows no spin and searched on the closed shell's structure, so a radical's route could have been missed. One of the lowest paths was then tried in DFT. A lower path, or another reaction altogether, may exist. Any barrier between the gas and the path's start wasn't searched for in DFT.", "zero_point_terms": "They are harmonic, from the vibrations of 13 atoms at and around the reacting bonds, with all the others held. Each is for r²SCAN+rVV10's own states, and needn't suit a method whose value is between others.", "warnings": "The optimiser's points go through the program's interface for dynamics, which can warn of a trajectory's energy whenever the search jumps to an unrelated structure. A real change of electronic state at a given structure shows against its single point, and is then listed as a doubt."}, "known_errors": ["This sort of step missed our check against measurements. Against 3 measured activation energies of hydrides' and HCl's sticking on Si(001) and Ge(001), with zero-point terms added and the lowest of our mechanisms for each, r²SCAN+rVV10 was off by 0.33 eV on average (98% of their mean size), and too low in each. On the same structures the error was 0.26 eV (77%) in HSE06-D3(BJ), 0.21 eV (62%) in rev-vdW-DF2, 0.19 eV (57%) in RPBE. An apparent activation energy of sticking is only a rough measure of the saddle's energy from the gas.", "In 94 random steps of this kind, a second search with two to four times the tries found a path more than 0.1 eV lower, or one with no barrier, in 6, where barriers averaged 1.0 eV. Six slower ones hadn't ended, and neither search can find a mechanism that wasn't among its routes.", "On our structures, mostly of non-metals, VASP's single points repeated 133 of r²SCAN+rVV10's barriers to 0.008 eV on average (1% of their mean size), and 159 reaction energies to 0.012 eV (1%). A finer k-mesh moved such values by under 0.01 eV on average (under 1%), and by 0.17 eV at most.", "Energies are electronic ones, extrapolated to no smearing, with no zero-point, thermal or entropy terms and no spin–orbit coupling. They hold for this slab and coverage, and the slab's size wasn't varied for this case."], "doubts": ["Some of these results are doubtful; see the notes after them."], "reacting_bonds": {"site_and_mechanism": "BCl₂ goes to a surface Si atom and Cl to the other", "bonds_to_form": ["B303–Si28", "Cl304–Si27"], "bonds_to_break": ["B303–Cl304"]}, "outcome": "No barrier was found along this path. DFT followed it downhill to the reacted state. It starts 0.63 eV below the reactants apart, with the gas's nearest atom 2.1 Å from one of the surface's. That took a rough scan of the bonds' lengths out of a shallow minimum, which rose by no more than 0.01 eV.", "values": [{"quantity": "barrier from the path's start to its end", "definition": "No saddle was found, in r²SCAN+rVV10. The other methods didn't test that.", "eV": {"r²SCAN+rVV10": 0.0}}, {"quantity": "adsorption energy", "definition": "The energy of the path's start less that of the reactants apart. It's negative where the gas binds. In that state Si28–B303 formed already, though none of the step's bonds has parted. Only places near the reacting sites were searched.", "eV": {"r²SCAN+rVV10": -0.63, "HSE06-D3(BJ)": -0.84, "rev-vdW-DF2": -0.84, "RPBE": 0.34}, "agreement": "The slab's 3 methods with dispersion agree on the sign, and span 0.21 eV, or 33% of r²SCAN+rVV10's value. RPBE, without dispersion, has the opposite sign to r²SCAN+rVV10.", "zero_point_term_to_add_eV": {"r²SCAN+rVV10": 0.01}}, {"quantity": "reaction energy", "definition": "The energy of the path's end less that of the reactants apart. It's negative where the step releases energy. The product is the minimum in which this path ends, and may not be the lowest.", "eV": {"r²SCAN+rVV10": -2.36, "HSE06-D3(BJ)": -2.52, "rev-vdW-DF2": -2.37, "RPBE": -1.33}, "agreement": "The slab's 3 methods with dispersion agree on the sign, and span 0.16 eV, or 7% of r²SCAN+rVV10's value. RPBE, without dispersion, has the same sign as r²SCAN+rVV10.", "zero_point_term_to_add_eV": {"r²SCAN+rVV10": 0.03}}], "states": {"about": "All of these are r²SCAN+rVV10's, unless a key names another method. An atom's number is its place in the cell, and a bonded neighbour is any atom within about 1.3 times the sum of the covalent radii, which at a saddle can be a mere contact. Energies count from the surface before the step, with any arriving gas far away. Stiff vibrations are the harmonic ones above 1300 cm⁻¹, of the atoms around the reacting bonds alone. Bader's charges are left out where their basins were doubtful, and on a slab with covalent bonds between like atoms, where their signs can mislead. Löwdin's are on another scale, and are too positive by the electrons that their orbitals miss, as their mean shows. Atoms' moments are Hirshfeld's. A slab's gap and edges are those of the whole thin slab at its k-points, surface states and underside included, so they aren't the material's own. Those points omit Γ, so they can overstate even the slab's gap, and serve only to compare states. Where a molecule has no bound empty level, its LUMO is a state of its box. The dipole is the whole cell's, and is positive where its positive end is on top.", "in_order": [{"state": "the surface before the step", "is": "a minimum", "stiff_vibrations_per_cm": [2158, 2165], "bonded_neighbours_Å": {"Si27": "Si59 2.32, Si3 2.34, Si58 2.35", "Si28": "Si59 2.32, Si4 2.34, Si60 2.35"}, "loewdin_charges_e": {"Si27": 0.01, "Si28": 0.01, "mean of all atoms": 0.04}, "moments_muB": {"cell": -2.0, "Si27": -0.59, "Si28": -0.59}, "gap_eV": {"r²SCAN+rVV10": 1.11, "HSE06-D3(BJ)": 1.45}, "band_edges_from_the_vacuum_eV": {"r²SCAN+rVV10": {"highest_filled": -5.06, "lowest_empty": -3.95}, "HSE06-D3(BJ)": {"highest_filled": -5.25, "lowest_empty": -3.8}}, "dipole_e_Å": 0.43}, {"state": "the arriving gas", "is": "a molecule of BCl₃", "lengths_Å": {"B303–Cl304": 1.74}, "bonded_neighbours_Å": {"B303": "Cl304 1.74, Cl305 1.74, Cl306 1.74", "Cl304": "B303 1.74"}, "loewdin_charges_e": {"B303": 0.2, "Cl304": 0.01, "mean of all atoms": 0.06}, "homo_lumo_gap_eV": {"r²SCAN+rVV10": 5.6, "HSE06-D3(BJ)": 6.52}}, {"state": "the path's start", "is": "a minimum", "energy_eV": -0.63, "lengths_Å": {"B303–Si28": 2.07, "Cl304–Si27": 3.47, "B303–Cl304": 1.9}, "stiff_vibrations_per_cm": [2187, 2214], "bonded_neighbours_Å": {"Si27": "Si59 2.29, Si3 2.33, Si58 2.36", "Si28": "B303 2.07, Si4 2.34, Si59 2.36, Si60 2.38", "B303": "Cl305 1.85, Cl306 1.85, Cl304 1.90, Si28 2.07", "Cl304": "B303 1.90"}, "loewdin_charges_e": {"Si27": 0.28, "Si28": 0.16, "B303": -0.08, "Cl304": -0.15, "mean of all atoms": 0.04}, "gap_eV": {"r²SCAN+rVV10": 0.88, "HSE06-D3(BJ)": 1.31}, "dipole_e_Å": -0.18}, {"state": "the path's end", "is": "a minimum", "energy_eV": -2.36, "lengths_Å": {"B303–Si28": 2.01, "Cl304–Si27": 2.09, "B303–Cl304": 4.38}, "stiff_vibrations_per_cm": [2158, 2169], "bonded_neighbours_Å": {"Si27": "Cl304 2.09, Si58 2.35, Si3 2.35, Si59 2.36", "Si28": "B303 2.01, Si59 2.36, Si60 2.37, Si4 2.38", "B303": "Cl305 1.75, Cl306 1.75, Si28 2.01", "Cl304": "Si27 2.09"}, "loewdin_charges_e": {"Si27": 0.36, "Si28": 0.12, "B303": -0.02, "Cl304": -0.24, "mean of all atoms": 0.04}, "gap_eV": {"r²SCAN+rVV10": 1.96, "HSE06-D3(BJ)": 2.41}, "dipole_e_Å": 0.3}]}, "structures": {"about": "Positions in Å of the reacting groups and the atoms that hold them, with the vacuum along +z. The slab is periodic in its plane, so two bonded atoms may be printed a cell apart. The minima and saddles are r²SCAN+rVV10's.", "the path's start": "Si3 8.48 15.50 15.03; Si4 10.88 15.60 14.98; Si27 7.84 13.80 13.57; Si28 11.49 13.58 13.95; Si58 5.76 13.45 12.51; Si59 9.75 13.39 12.37; Si60 13.44 13.48 12.58; B303 11.27 12.29 15.55; Cl304 9.64 11.36 15.25; Cl305 11.06 13.17 17.17; Cl306 12.79 11.24 15.65", "the path's end": "Si3 8.40 15.44 15.00; Si4 10.81 15.44 14.98; Si27 7.68 13.57 13.76; Si28 11.48 13.48 13.82; Si58 5.74 13.53 12.44; Si59 9.60 13.33 12.41; Si60 13.46 13.47 12.52; B303 11.62 12.29 15.44; Cl304 7.27 11.99 15.06; Cl305 10.28 12.06 16.54; Cl306 13.18 11.66 15.94"}, "notes_on_the_results": {"doubts": ["The total spin changes between the reactants apart and the path's start. The crossing between the spin states wasn't calculated, and may lie higher or slow the step."]}, "run_times": ["relaxations with the learned potential PET-MAD and D3(BJ) (302 atoms): 51 s on 8 vCPUs (AMD EPYC).", "r²SCAN+rVV10 relaxation in our DFT code, with the learned potential PET-MAD choosing the steps, 2 runs (302 atoms): 612 to 679 s each on 16 vCPUs (AMD EPYC).", "a run of our DFT code that needed more memory, 6 runs (302 to 306 atoms): 196 to 816 s each on 16 vCPUs (AMD EPYC, Intel Xeon).", "r²SCAN+rVV10 single point in our DFT code, with a search for lower electronic states, 6 runs (302 to 306 atoms): 274 to 679 s each on 32 vCPUs (AMD EPYC).", "r²SCAN+rVV10 single point in our DFT code, with a search for lower electronic states (302 atoms): 1,069 s on 16 vCPUs (AMD EPYC).", "search for the step's paths with the learned potential PET-MAD and D3(BJ) (306 atoms): 3,627 s on 16 vCPUs (Intel Xeon).", "r²SCAN+rVV10 relaxation in our DFT code, with the learned potential PET-MAD choosing the steps, 3 runs (302 to 306 atoms): 548 to 663 s each on 32 vCPUs (AMD EPYC, Intel Xeon).", "r²SCAN+rVV10 relaxation of a molecule in our DFT code, with the learned potential PET-MAD choosing the steps (4 atoms): 14 s on 8 vCPUs (AMD EPYC).", "r²SCAN+rVV10 single point of a molecule in our DFT code, with a search for lower electronic states (4 atoms): 15 s on 8 vCPUs (AMD EPYC).", "r²SCAN+rVV10 search for saddles and their ends in our DFT code, with the learned potential PET-MAD choosing the steps (306 atoms): 9,239 s on 32 vCPUs (AMD EPYC).", "rev-vdW-DF2 single point of a molecule in our DFT code, with a search for lower electronic states (4 atoms): 17 s on 8 vCPUs (AMD EPYC).", "RPBE single point of a molecule in our DFT code, with a search for lower electronic states (4 atoms): 9 s on 8 vCPUs (AMD EPYC).", "HSE06-D3(BJ) single point of a molecule in our DFT code, with a search for lower electronic states (4 atoms): 21 s on 8 vCPUs (AMD EPYC).", "rev-vdW-DF2 single point in our DFT code, with a search for lower electronic states (302 atoms): 524 s on 32 vCPUs (AMD EPYC).", "RPBE single point in our DFT code, with a search for lower electronic states (302 atoms): 738 s on 16 vCPUs (AMD EPYC).", "HSE06-D3(BJ) single point in our DFT code, with a search for lower electronic states (302 atoms): 44 s on one H200.", "rev-vdW-DF2 single points on 2 structures in our DFT code, with a search for lower electronic states (306 atoms): 380 s on 32 vCPUs (AMD EPYC).", "RPBE single points on 2 structures in our DFT code, with a search for lower electronic states (306 atoms): 527 s on 16 vCPUs (AMD EPYC).", "HSE06-D3(BJ) single points on 2 structures in our DFT code, with a search for lower electronic states (306 atoms): 100 s on one H200.", "r²SCAN+rVV10 force constants by finite differences in our DFT code, 2 runs (306 atoms): 3,460 to 3,983 s each on 16 vCPUs (AMD EPYC).", "r²SCAN+rVV10 force constants by finite differences in our DFT code (4 atoms): 60 s on 8 vCPUs (AMD EPYC).", "r²SCAN+rVV10 force constants by finite differences in our DFT code (302 atoms): 2,759 s on 32 vCPUs (AMD EPYC)."]}